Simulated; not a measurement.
{"formula": "InCrTe2", "space_group": "P-3m1", "property": "electric field gradients and quadrupole couplings", "method": {"name": "r²SCAN+rVV10", "program": "dft", "known_error": "In our tests on 74 crystals, none a known magnet or with a U, 83 quadrupole couplings lay typically 10% from the measured ones, but small ones can be far off, and in four salts with nearly degenerate d orbitals Fe's Mössbauer splittings were mostly 1.6 to 3 times too large."}, "notes": ["The gradients are for atoms at rest. Vzz is the tensor's principal value of largest size. A coupling is the size of eQVzz/h, for the isotope's tabulated quadrupole moment Q (Stone, IAEA, INDC(NDS)-0833, 2021).", "Spin–orbit coupling is left out, which can move the gradients at and beside In and Te. In our tests it moved some heavy elements' by next to nothing, and Bi's in Bi₂Se₃ by over half.", "The gradients are those of the magnetic state, whose order, uneven filling of the orbitals or slight distortion can give a site a gradient or an asymmetry that the structure's symmetry forbids. Where it makes a site's atoms differ, the largest is given. An NQR line leaves out the hyperfine field of that order, which would split it.", "The remaining notes are on the crystal's structure and ground state.", "r²SCAN+rVV10 can give a metal moments that are too large, or that the real one lacks, and can choose the wrong order.", "r²SCAN puts the magnetic metals Cr, Fe and Co too low in energy beside many of their compounds, so this crystal's energy above the hull may be too high."], "caution": "Some of these results are doubtful; see the notes after them.", "structure": {"cell": {"a": 4.086, "c": 7.61}, "sites": [["In", "1a", 0, 0, 0], ["Cr", "1b", 0, 0, 0.5], ["Te", "2d", "1/3", "2/3", 0.3061]], "relaxed_in": "r²SCAN+rVV10", "starting_structure": "a guess, made by putting other elements into another crystal's structure, and relaxing or resizing it with learned potentials"}, "values": {"sites": {"In": {"Vzz_1e21_V_per_m2": -2.13, "asymmetry": 0.0, "Vzz_axis": "along c", "isotope": "115In", "quadrupole_coupling_size_MHz": 39.8, "highest_NQR_line_MHz": 6.63}, "Cr": {"Vzz_1e21_V_per_m2": 1.08, "asymmetry": 0.0, "isotope": "53Cr", "quadrupole_coupling_size_MHz": 3.92, "highest_NQR_line_MHz": 1.96}, "Te": {"Vzz_1e21_V_per_m2": 9.83, "asymmetry": 0.0}}}, "ground_state": {"method": "r²SCAN+rVV10", "program": "dft", "energy_above_hull_meV_per_atom": 63, "magnetic_order": "antiferromagnetic"}, "notes_on_the_results": {"notes": ["By Löwdin's projections, In's p orbital along the axis of Vzz holds 0.46 electrons, and the two across it 0.39 each on average. These counts move charge from anions to cations, so they compare only between sites with like neighbours, and to about 0.03 electron. In our tests an imbalance of under 0.2 electron followed the gradient poorly.", "At Cr and Te, a coarser mesh of k-points may change the gradient by up to a quarter, or by 0.04 × 10²¹ V/m² where it is small."]}, "run_times": {"this_property": ["r²SCAN+rVV10 single point with electric field gradients, 2 runs (8 atoms, spin-polarised): 32 s (972 k-points) and 94 s (2,178 k-points) on 16 vCPUs (AMD EPYC).", "r²SCAN+rVV10 single point (8 atoms, 1,280 k-points, spin-polarised): 45 s on 16 vCPUs (AMD EPYC).", "Together these used 46 vCPU-minutes."]}}